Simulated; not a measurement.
{"formula": "MnSnO4", "space_group": "I4_1md", "property": "spontaneous polarisation and its reversal", "method": {"name": "r²SCAN+U (U = 1.7 eV on Mn), with a search for a non-polar structure from which the Berry phase could be followed, at 0 K", "program": "The DFT code, with our own scripts for that search", "known_error": "The error of these figures isn't known, since our tests against measurement counted no such run."}, "notes": ["Of three far references that were found, DFT was given only the two that a learned potential, PET-OMat, chose after relaxing each itself. No value here is the potential's.", "References were sought only in the cell of the crystal's magnetic order. An antipolar order that needs a larger cell wasn't tried, and could lie far lower, even below the crystal.", "The values leave out spin–orbit coupling.", "The remaining notes are on the crystal's structure and ground state.", "In our tests on oxides, the gap in r²SCAN with a U missed measured ones by 0.5 eV on average, and was about as often too wide as too narrow.", "r²SCAN+U can choose the wrong magnetic order, or give one to a crystal that really has none."], "caution": "Some of these results are doubtful; see the notes after them.", "values": {"spontaneous_polarisation_μC_per_cm2": null, "switching_barrier_upper_bound_meV_per_atom": null, "polar_well_depth_upper_bound_meV_per_atom": null, "ideal_switching_field_upper_bound_MV_per_cm": null}, "structure": {"cell": {"a": 6.478, "c": 6.119}, "sites": [["Mn", "4a", 0, 0, 0], ["Sn", "4a", 0, 0, 0.4963], ["O", "8b", 0, 0.303, 0.0107], ["O", "8b", 0, 0.3102, 0.4804]], "relaxed_in": "r²SCAN+U (U = 1.7 eV on Mn)", "starting_structure": "a calculated one from the Alexandria database"}, "ground_state": {"method": "r²SCAN+U", "program": "dft", "energy_above_hull_meV_per_atom": 65, "magnetic_order": "antiferromagnetic"}, "notes_on_the_results": {"notes": ["No polarisation or barrier is given. The reference is a non-polar structure halfway to the reversed crystal, but a point on the way to it couldn't be calculated. Each atom is taken straight to a nearby place of its kind in the reversed copy, so routes on which a group turns far, and most on which layers slide, aren't tried.", "Relaxed with its symmetry held, the reference has space group I4_1/amd, and came out 282 meV per atom above the crystal.", "With its own axes and origin (choice 2), it has a = 6.514 Å and c = 6.503 Å, with Mn at 4a (0, 0.75, 0.125), Sn at 4b (0, 0.25, 0.375) and O at 16h (0, 0.0666, 0.6738).", "Another reference, in space group C2/m, lies 685 meV per atom above the crystal. It gives no polarisation, since it came out with no gap, or one under 0.15 eV, which in a magnet may be a failing of the calculation.", "The lowest reference did relax, but we give no depth for the polar well where a calculation on its route failed or is in doubt.", "The search went on to far references, which take a large shear, or a shift of over 1.2 Å for some atom or 0.56 Å as a root mean square. Their paths' values are printed only for comparison, since a real crystal may well not switch by so long a route.", "A far one, in space group C2/c, lies 175 meV per atom above the crystal. Its unrelaxed path's barrier is 610 meV per atom, and it carries 68.9 μC/cm².", "A far one, in space group P-1, lies 55.8 meV per atom above the crystal. Its unrelaxed path's barrier is 763 meV per atom, and it carries 7.4 μC/cm².", "The remaining notes are on the crystal's structure and ground state.", "The crystal lies 65 meV per atom above another structure of this formula, one from our own calculations in space group Pbcn."]}, "run_times": {"this_property": ["r²SCAN+U relaxation, 7 runs (24 atoms, spin-polarised): from 9 s (32 k-points, 2 steps) to 75 s (32 k-points, 11 steps) on 16 vCPUs, summing to 3.4 min.", "r²SCAN+U single point, 4 runs (24 atoms, spin-polarised): from 15 s (128 k-points) to 31 s (168 k-points) on 16 vCPUs (AMD EPYC), summing to 1.7 min.", "r²SCAN+U single point with band energies, 11 runs (24 atoms, spin-polarised): from 14 s (128 k-points, bands at 27 k-points) to 72 s (300 k-points, bands at 219 k-points) on 16 vCPUs, summing to 7.2 min.", "r²SCAN+U single point with Berry-phase polarisation, 44 runs (24 atoms, 75 k-points, spin-polarised): 13 to 74 s each on 16 vCPUs, summing to 21 min.", "r²SCAN+U single point with Berry-phase polarisation, with its SCF unconverged, 2 runs (24 atoms, 75 k-points, spin-polarised): 3.0 to 5.7 min each on 16 vCPUs (AMD EPYC).", "The learned potential PET-OMat, screening of polarisation-switching paths (24 atoms, 3 paths): 19 s on 4 vCPUs (Intel Xeon).", "Together these used 11 vCPU-hours."]}}